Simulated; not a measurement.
{"title": "A matched pair for the selective deposition of Ni: NiCp₂, with no inhibitor, on TiN(100) and on Si₃N₄", "precursor": "NiCp₂ [bis(cyclopentadienyl)nickel]", "co-reactant": "H₂ [hydrogen]", "series": ["Selective deposition: each precursor, with no inhibitor, on two surfaces. The first is bare TiN(100), and the second is amorphous Si₃N₄ with 4.3 NH₂ and 4.3 NH per nm²"], "method": "Plane-wave PAW DFT, on periodic slabs. Learned potentials quenched any glass and proposed the poses and paths, and r²SCAN+rVV10 refined the lowest, so it gives the structures, bond lengths and charges. The other functionals' energies are single points on those structures, with hybrids only where the slab has a gap. A lower pose or path may exist, and only a few sorts of first reaction were searched.", "known_errors": "Such calculations failed our test of whether they predict a measured selectivity. A kinetic rule, which we fixed beforehand, turned their energies into a call of growth on one surface, on the other, or with no selectivity. It was right for 22 of 50 published cases (44%), where always saying “no selectivity” is right for 25. Of the 25 selective cases it got 6 and had 3 backwards, and it called 9 of the other 25 selective. Where all the functionals agreed it was right for 19 of 38. On 24 further cases it got 11, as does that same guess. This tests the slabs, the energies and that rule together, and says nothing of any one energy's accuracy. The simpler comparisons of rates that are given here weren't tested themselves, and neither they nor the methods' agreement should be read as a forecast of whether or where a film grows. Each surface is one small, ideal patch, which is taken to stay as it is. A rate is that of the most reactive site that was found, however scarce, so a face with few such sites can seem as reactive as one with many. Steps, grain boundaries, dirt, later reactions, the precursor's decomposition in the gas and the growth of nuclei are left out, so a ratio of first steps' rates isn't a film's selectivity. This method's transition states missed our check against measurements: r²SCAN+rVV10 put 18 of 19, mostly of small molecules on silicon and metals, lower against the gas than experiments do, and was off by 0.38 eV on average (76% of their mean size, or 3.7 decades in a rate at 250 °C), and rev-vdW-DF2 by 0.30 eV (59%). A second check judged r²SCAN+rVV10's mean errors by pass marks that we fixed beforehand. Its measurements are mostly of small molecules, and its desorptions mostly of weakly bound ones, near 200 K. The 55 free-energy barriers to desorption from metals were 22% off, mostly too high, which passes, but is no better than guessing one value for all (rev-vdW-DF2 was 30% off, mostly too low, and misses). Without Au and Ag r²SCAN+rVV10's error is 32%, which would miss. The 31 on bare oxides and graphite were 18% off, which passes (rev-vdW-DF2 was 29% off, and misses). The 20 prefactors of desorption were 1.5 decades off, mostly too high, which only just passes, but is no better than guessing one value for all. The 16 free-energy barriers to a first reaction on metals were 26% off, mostly too low, which misses (rev-vdW-DF2 was 26% off, mostly too low, and misses). The 14 free-energy barriers to a layer's decomposition on metals were 51% off, mostly too high, which misses, and is no better than guessing one value for all (rev-vdW-DF2 was 50% off, and misses). The worst was four times too high, in a perfect layer that left its fragments no free site, and 3 more layers gave no value. The 10 chances that a precursor reacts at a collision were 4.2 decades off, too high in 8, which misses, and is no better than guessing one value for all (rev-vdW-DF2 was 4.0 decades off, too high in 8, and misses). About half of those references are our estimates from the dose that saturates a face, whereas the calculation is for its best site. The 12 chances that H₂ or CH₄ reacts at a collision with a metal were 1.6 decades off, too high in 12, which passes (rev-vdW-DF2 was 1.0 decades off, too high in 10, and passes). The 43 full layers' densities were 27% off, which misses. On metals the outcome was right for 42 of 43 molecules that react on heating, and 18 of 27 that leave whole, which misses. Another 5 of its slowest cases hadn't ended. No rate was checked for a precursor of Mo, Ru or Hf, on a native oxide, or for any precursor on a layer. The Si₃N₄ slab isn't in its lowest form. The values here count from the slab as it was prepared, unless they say otherwise.", "definitions": "Energies are electronic ones, in eV, with no zero-point term. A binding energy, a top and a reaction energy count from the surface and the molecule apart, and are negative where they lie lower. A reaction's top is its highest saddle, or what stands in for one, and its products may lie higher still. Its barrier is that top above the whole molecule's bound state, as it's given. No barrier was searched between that state and the gas or a path's start, so the desorption barrier is taken as the binding's size. A reaction's values are those of the site where its path was followed, and its product may lie lower at another. A table of the fastest reaction's rates takes each method's own fastest at each temperature. A star marks what is bound to the surface, and ·H a molecule or ligand that has taken up a hydrogen.", "rates": {"about": "Rates are by transition-state theory, from each named method's energies on r²SCAN+rVV10's structures, with a value for each temperature. The spread is the range of the methods' logarithms. rev-vdW-DF2 and optB88-vdW are close kin, so their agreement shows little. Gases are ideal, with their translation, rigid rotation, symmetry number and spin. Calculated vibrations are r²SCAN+rVV10's harmonic ones, of the whole molecule and of the surface's light atoms that it engages. A small imaginary one counts as real, and any under 50 cm⁻¹ is raised to that. Estimated vibrations come from a rule of ours, which turns a gas's rigid motions into soft vibrations and is fitted to calculated ones, so their prefactors are only typical ones. On 919 calculated states, most of them outside that fit, it misses the free energy's thermal part by 12% on average (about 13-fold in a rate at 280 °C), and by far more with bulky ligands, so it's shifted to match a like calculated state where there is one. Every site is taken to cover 0.2 nm², to match the calculated one, to ignore its neighbours and to trap each molecule that strikes it while it's empty. Desorption follows from that by detailed balance. “At once” marks a constant over kT/h, about 10¹³ s⁻¹, where this theory fails and no spread is given. A reaction's rate is how fast an unreacted site is converted for good, if that were its only reaction. A product can fall back until its by-product leaves, or until a further step uses it up, which is assumed to take a second. Only the time that a site spends unreacted is counted, so a rate can exceed that step's. An H atom that splits off an arriving molecule on a metal is assumed not to return. The rate includes the wait for a molecule, so it can't exceed the collisions, and methods that all reach that limit may still differ on the barrier. Tunnelling, other conformers and a weakly bound molecule's free gliding are left out, so the spread isn't the whole error. These are single steps on an ideal face, and not rates of growth.", "celsius": [150, 250, 350], "pressures_Pa": {"precursor": 10, "co-reactant": 100}}, "surfaces": {"TiN(100)": {"is": "bare TiN(100)", "work_function_eV": {"r²SCAN+rVV10": 2.79}}, "Si₃N₄": {"is": "amorphous Si₃N₄ with 4.3 NH₂ and 4.3 NH per nm²", "note": "This is one patch of 1.2 nm² of one glass, whose sites differ from each other and from other patches'. Its top has tetrahedra that share an edge, which may be unusually reactive.", "slab's_band_edges_from_the_vacuum_eV": {"r²SCAN+rVV10": {"highest_filled": -4.53, "lowest_empty": -0.76}, "HSE06-D3(BJ)": {"highest_filled": -5.15, "lowest_empty": -0.75}}}}, "precursor_on_the_clean_surfaces": {"TiN(100)": {"cell": "1.16 nm², 104 atoms before the gas, 3×3 k-points and 510 eV", "doubts": ["Some of these results are doubtful; see the notes after them."], "whole_molecule": {"held_by": "1 bond between its Ni and the face's N and 1 bond between its C and the face's Ti", "shortest_distances_Å": {"its Ni to the face's N": 1.82, "its C to the face's Ti": 2.61}, "its_most_stretched_bond": "Ni–C, by 107%", "bader_charge_of_the_bound_molecule_e": -0.89, "binding_energy_eV": {"r²SCAN+rVV10": -1.81, "rev-vdW-DF2": -1.93, "optB88-vdW": -2.13, "spread": "0.32 eV (18%)"}, "vibrations": "calculated"}, "fastest_reaction_by_r²SCAN+rVV10_at_250_C": {"equation": "NiCp₂ → Ni(C₅H₅)* + C₅H₅*", "doubts": ["Some of these results are doubtful; see the notes after them."], "sort": "scission of its Ni–C₅H₅ bond", "lengths_at_its_top_Å": {"Ni–C, parting": 3.18}, "bader_charge_of_the_gas's_atoms_at_its_end_e": -0.87, "reaction_energy_eV": {"r²SCAN+rVV10": -3.02, "rev-vdW-DF2": -3.05, "optB88-vdW": -3.22, "spread": "0.20 eV (7%)"}, "vibrations": "calculated and estimated", "log10_prefactor_per_second_at_250_C": 13.1, "notes_on_the_results": {"doubts": ["A constrained structure stands in for its transition state, so its rate is rough."]}}, "other_reactions": [{"equation": "NiCp₂ → C₁₀H₉Ni* + H*, by C–H scission, with the H going to the face's N", "doubts": ["Some of these results are doubtful; see the notes after them."], "r²SCAN+rVV10": {"reaction_energy_eV": -1.13}, "notes_on_the_results": {"doubts": ["At 250 °C its product mostly falls back.", "Another proposed path, which might be lower, came to nothing in DFT."]}}], "notes_on_the_results": {"doubts": ["The bound molecule has a bond far longer than in the gas (Ni–C, by 107%), so it's only loosely called whole. Its binding, and the barriers that count from it, are those of a molecule that has already opened or partly come apart."]}}, "Si₃N₄": {"cell": "1.16 nm², 105 atoms before the gas, 1×1 k-points and 510 eV", "whole_molecule": {"held_by": "no bond or hydrogen bond, going by distances", "shortest_distances_Å": {"its H to the face's H": 2.15}, "bader_charge_of_the_bound_molecule_e": 0.0, "binding_energy_eV": {"r²SCAN+rVV10": -0.72, "rev-vdW-DF2": -0.61, "optB88-vdW": -0.82, "HSE06-D3(BJ)": -0.77, "ωB97M-V": -0.79, "spread": "0.21 eV (29%)"}, "vibrations": "calculated", "desorption": {"log10_prefactor_per_second_at_250_C": 16.4, "log10_rate_constant_per_second": {"r²SCAN+rVV10": [9.1, 10.5, 11.5], "rev-vdW-DF2": [10.4, 11.5, 12.3], "optB88-vdW": [8.0, 9.6, 10.7], "HSE06-D3(BJ)": [8.4, 10.0, 11.0], "ωB97M-V": [8.3, 9.9, 10.9], "spread": [2.4, 1.9, 1.6]}}}, "fastest_reaction_by_r²SCAN+rVV10_at_250_C": {"equation": "N–H* + NiCp₂ → N–Ni(C₅H₅)* + CpH", "doubts": ["Some of these results are doubtful; see the notes after them."], "sort": "exchange of its C₅H₅ with the face's N–H", "lengths_at_its_top_Å": {"N–H, parting": 1.46, "H–C, forming": 1.32, "Ni–N, forming": 1.93}, "reaction_energy_with_the_by_product_in_the_gas_eV": {"r²SCAN+rVV10": 0.87, "rev-vdW-DF2": 0.79, "optB88-vdW": 0.61, "HSE06-D3(BJ)": 0.64, "ωB97M-V": 0.75, "spread": "0.26 eV (30%)"}, "the_same_with_the_product_settled_to_a_lower_form_which_the_rates_do_not_use_eV": {"r²SCAN+rVV10": 0.62, "rev-vdW-DF2": 0.65, "optB88-vdW": 0.48, "HSE06-D3(BJ)": 0.42, "ωB97M-V": 0.48, "spread": "0.23 eV (37%)"}, "desorption_barrier_of_the_by_product_eV": {"r²SCAN+rVV10": 0.86, "rev-vdW-DF2": 0.97, "optB88-vdW": 1.04, "HSE06-D3(BJ)": 0.3, "ωB97M-V": 0.37, "spread": "0.74 eV (86%)"}, "vibrations": "calculated", "log10_prefactor_per_second_at_250_C": 10.1, "notes_on_the_results": {"doubts": ["The total spin changes on its way, and that crossing wasn't calculated.", "A path with a saddle 0.33 eV lower was passed over, for its poorer product or its other stages."]}}}}, "co_reactant_on_the_clean_surface": {"TiN(100)": {"cell": "1.16 nm², 104 atoms before the gas, 3×3 k-points and 510 eV", "whole_molecule": {"held_by": "no bond or hydrogen bond, going by distances", "shortest_distances_Å": {"its H to the face's Ti": 2.24}, "bader_charge_of_the_bound_molecule_e": -0.02, "binding_energy_eV": {"r²SCAN+rVV10": -0.18, "rev-vdW-DF2": -0.12, "optB88-vdW": -0.13, "spread": "0.06 eV (33%)"}, "vibrations": "calculated", "desorption": {"log10_rate_constant_per_second": {"r²SCAN+rVV10": ["at once", "at once", "at once"], "rev-vdW-DF2": ["at once", "at once", "at once"], "optB88-vdW": ["at once", "at once", "at once"]}}}, "fastest_reaction_by_r²SCAN+rVV10_at_250_C": {"equation": "H₂ → H* + H*, on the face's metal atoms", "doubts": ["Some of these results are doubtful; see the notes after them."], "sort": "scission of its H–H bond on the face's metal atoms", "lengths_at_its_top_Å": {"H–H, parting": 1.4}, "bader_charge_of_the_gas's_atoms_at_its_end_e": -1.01, "barrier_eV": {"r²SCAN+rVV10": 1.18, "rev-vdW-DF2": 1.27, "optB88-vdW": 1.26, "spread": "0.09 eV (8%)"}, "top_eV": {"r²SCAN+rVV10": 1.01, "rev-vdW-DF2": 1.16, "optB88-vdW": 1.13, "spread": "0.15 eV (15%)"}, "reaction_energy_eV": {"r²SCAN+rVV10": 0.34, "rev-vdW-DF2": 0.64, "optB88-vdW": 0.52, "spread": "0.30 eV (88%)"}, "vibrations": "calculated", "log10_prefactor_per_second_at_250_C": 12.2, "notes_on_the_results": {"doubts": ["By r²SCAN+rVV10 at 250 °C its H could return within a second, so its rate holds only if that H is carried off."]}}, "log10_rate_of_the_fastest_reaction_per_site_per_second": {"r²SCAN+rVV10": [-7.3, -5.1, -3.6], "rev-vdW-DF2": [-9.1, -6.6, -4.8], "optB88-vdW": [-8.8, -6.3, -4.6], "spread": [1.8, 1.5, 1.2]}, "other_reactions": [{"equation": "H₂ → H* + H*, with one H going to the face's N", "r²SCAN+rVV10": {"top_eV": 0.68, "reaction_energy_eV": 0.59}, "notes_on_the_results": {"doubts": ["At 250 °C its product mostly falls back."]}}]}}, "comparison": {"about": "These are calculated steps on ideal slabs, and no forecast of whether or where a film grows, even where the methods agree. A rule that we built on such steps called 22 of 50 published cases of selective deposition rightly (44%), where always saying “no selectivity” gets 25. What follows comes from the same states as the rates above. The precursor's uptake is how often an empty site gains it for at least a second. Where the bound molecule stays that long, every collision is assumed to count, less any that a calculated saddle before that state turns back. Otherwise it's the collisions times the chance of its likeliest reaction that leaves its central atom there. It has a range where a product can fall back or carry that atom off, or where the whole molecule, if it ignored its neighbours, would fill most sites but leaves within a second, as the further step that uses that state up takes a second or no time. Where r²SCAN+rVV10 has a by-product leave within that second, its calculated exit is the further step, and gives no range.", "log10_of_the_precursor's_uptake_on_TiN(100)_over_that_on_Si₃N₄": {"r²SCAN+rVV10": [15.1, 13.4, 12.3], "rev-vdW-DF2": [12.4, 11.2, 10.4], "optB88-vdW": [10.1, 9.4, 8.9], "spread": [5.0, 4.0, 3.4]}, "at_250_C": "By r²SCAN+rVV10, on TiN(100) the precursor binds by 1.8 eV and stays, and is assumed to be taken up at every collision, which is an upper limit, as any barrier on its way in is left out. On TiN(100) its bound state already has a bond far longer than in the gas, and so is partly reacted. On Si₃N₄ the precursor is taken up by reacting (N–H* + NiCp₂ → N–Ni(C₅H₅)* + CpH), at about 10^-9 s⁻¹. On Si₃N₄ that reaction may have an easier way than the one that is given, so the rate may be too low. Its calculated uptake is at least tenfold faster on TiN(100) by all 3 methods."}, "run_times": {"about": "Measured hours of all the calculations that this pair draws on, most of which other records share. A card is a GPU.", "programs": ["dft", "dft", "PET-MAD-S 1.6.0", "simple-dftd3 1.7"], "r²SCAN+rVV10": {"core_hours": 1403.05}, "rev-vdW-DF2": {"core_hours": 34.64}, "optB88-vdW": {"core_hours": 34.09}, "HSE06-D3(BJ)": {"core_hours": 17.55}, "ωB97M-V": {"core_hours": 41.99, "card_hours": 0.01}, "searches, and other runs": {"core_hours": 154.92, "card_hours": 0.06}}}